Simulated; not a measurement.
{"formula": "MgPdSn", "space_group": "P-62m", "property": "relaxed structure and formation energy", "method": {"name": "r²SCAN", "program": "dft", "known_error": "On alloys and other crystals with few anions or none in our tests, it missed measured formation enthalpies by 0.05 eV per atom and volumes by 1.5% on average. Its competing phases and elements may have used any of our builds. Put on one zero, their energies agreed within 0.13 meV per atom in nine of ten, but about one magnetic run in fifty ended in another state."}, "notes": ["A learned potential took the relaxation's first steps, and DFT finished it. No distortion of lower symmetry was looked for, except any that an order of spins or orbitals brings, so the crystal may be unstable against one.", "The values with spin–orbit coupling rest on a further run, with no atom moved. All the others leave it out.", "The hull is built from a list of measured and predicted phases of these elements, in the same method. Most of those were relaxed by a learned potential and then loosely by DFT, which in a few left the potential's cell as it was.", "In our tests the cohesive energies of 22 transition metals missed by 0.4 eV per atom on average, and a compound carries its elements' errors in proportion.", "The states at the Fermi level are averaged over about 0.1 eV.", "A label such as Pd1 counts that element's sites, in the structure's order.", "The formation energy is relative to hcp Mg, fcc Pd (ferromagnetic in r²SCAN, unlike the real metal; the moments lower that metal by about 10 meV per Pd atom) and grey Sn.", "r²SCAN puts grey tin, the reference for Sn, about 0.1 eV per atom too far below white tin, the metal (against the real difference in Mehl et al., arXiv:2010.07168). So a metal's formation energy can be about 0.1 eV too high for each Sn atom, as our fit to measured intermetallics also finds, with a wide scatter. That changes its energy above the hull only where elemental Sn is a competing phase."], "caution": "Some of these results are doubtful; see the notes after them.", "structure": {"cell": {"a": 7.634, "c": 3.367}, "sites": [["Mg", "3f", 0.3814, 0, 0], ["Pd", "1a", 0, 0, 0], ["Pd", "2d", "1/3", "2/3", 0.5], ["Sn", "3g", 0.7137, 0, 0.5]], "relaxed_in": "r²SCAN", "before_relaxation": {"source": "a calculated one from the Alexandria database", "space_group": "P-62m", "cell": {"a": 7.633, "c": 3.471}, "sites": [["Mg", "3f", 0.3854, 0, 0], ["Pd", "1a", 0, 0, 0], ["Pd", "2d", "1/3", "2/3", 0.5], ["Sn", "3g", 0.718, 0, 0.5]]}}, "values": {"formation_energy_eV_per_atom": -0.519, "energy_above_hull_meV_per_atom": 31, "cohesive_energy_eV_per_atom": 3.54, "band_gap_eV": 0.0, "states_at_fermi_level_per_eV_per_atom": 0.28, "unenhanced_sommerfeld_coefficient_mJ_per_K2_per_mol_of_atoms": 0.67, "density_g_per_cm3": 7.31, "volume_Å3_per_atom": 18.88, "magnetic_order": "none", "formation_energy_with_spin_orbit_eV_per_atom": -0.516, "band_gap_with_spin_orbit_eV": 0.0, "states_at_fermi_level_with_spin_orbit_per_eV_per_atom": 0.28, "dimensions_of_bonding": 3, "is_polar": false, "nearest_neighbours_Å": {"Pd–Sn": 2.74, "Mg–Pd": 2.91}, "neighbours": {"Mg": "5 Pd (1 at 2.91 and 4 at 2.92 Å), 6 Sn (2 at 3.04 and 4 at 3.12 Å) and 2 Mg at 3.37 Å", "Pd1": "6 Sn at 2.76 Å and 3 Mg at 2.91 Å", "Pd2": "3 Sn at 2.74 Å, 6 Mg at 2.92 Å and 2 Pd at 3.37 Å", "Sn": "4 Pd (2 at 2.74 and 2 at 2.76 Å), 6 Mg (2 at 3.04 and 4 at 3.12 Å) and 2 Sn at 3.37 Å"}, "lowest_mixture_of_other_formulas": [{"formula": "Mg4Pd5Sn4", "space_group": "R3m", "share_of_atoms": 0.65, "formation_energy_eV_per_atom": -0.597, "structure_is_by_analogy": true}, {"formula": "Mg4Pd5Sn6", "space_group": "R3m", "share_of_atoms": 0.25, "formation_energy_eV_per_atom": -0.518, "structure_is_by_analogy": true}, {"formula": "Mg2Sn", "space_group": "Fm-3m", "share_of_atoms": 0.1, "formation_energy_eV_per_atom": -0.26, "structure_is_from": "the Materials Project"}], "energy_above_that_mixture_meV_per_atom": 24}, "notes_on_the_results": {"notes": ["The crystal lies 31 meV per atom above another structure of this formula, one from OQMD in space group F-43m. That structure has a formation energy of −0.550 eV per atom and 20.8 Å³ per atom, and is listed with 3 atoms in its primitive cell. On its own mesh of k-points, that structure's gap is zero in r²SCAN.", "No lower state came from starting with parallel spins."]}, "run_times": {"relaxation_and_ground_state": ["The learned potential PET-MAD, first guess at the structure, which DFT may not use (9 atoms): 12 s on 4 vCPUs (Intel Xeon).", "r²SCAN single point, 5 runs (9 atoms): from 12 s (63 k-points, spin-polarised) to 31 s (735 k-points) on 4 vCPUs (Intel Xeon), summing to 1.7 min.", "r²SCAN relaxation (9 atoms, 275 k-points, 6 steps): 30 s on 4 vCPUs (Intel Xeon).", "r²SCAN single point with band energies (9 atoms, 300 k-points, bands at 144 k-points): 25 s on 16 vCPUs (Intel Xeon).", "r²SCAN single point with density of states (9 atoms, 144 k-points, 1,152-point k-mesh for the density of states): 42 s on 4 vCPUs (Intel Xeon).", "r²SCAN+SOC single point with density of states (9 atoms, 144 k-points, 1,152-point k-mesh for the density of states): 15 s on 16 vCPUs (AMD EPYC).", "Together these used 23 vCPU-minutes."]}}